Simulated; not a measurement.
{"film": "amorphous In–Ga–Zn oxide (In:Ga:Zn = 3:2:1)", "defect": "one added H", "method": "Plane-wave PAW DFT in VASP 6.6.1, with the potentials In_d, Ga_d_GW, Zn, O and H, at 450 eV, in a periodic amorphous cell of about 72 metal atoms, made self-consistent at the one k-point (¼, ¼, ¼). Each run begins with a rough one in PBEsol, which in a charged cell gives a BRMIX warning, as it starts from neutral atoms. Every run is a single point at a structure that r²SCAN relaxed in our DFT code, in a cell that a learned potential had quenched. A defect's structure is a minimum from a search about one site. It needn't be the lowest there, nor its charge the stable one. The cell has one defect for about 100 O, and a uniform background cancels any charge. Its O are matched to the perfect film's by the least movement, which also names any vacant site, and a distance from the defect is from the nearest of that site and its H. r²SCAN and LAK are meta-GGAs, and HSE06 is a screened hybrid. A quadrupole coupling, as NMR sees it, is C_Q = eQV_zz/h, where V_zz is the largest principal value in size of the electric field gradient at the nucleus, with the atoms at rest and no spin. η is that tensor's asymmetry, from 0 to 1, and near 1 the sign of C_Q means little. Q is 2.85783 for ²H, −25.58 for ¹⁷O, 772 for ¹¹⁵In, 107 for ⁷¹Ga and 122 for ⁶⁷Zn, in mb (Pyykkö, Mol. Phys. 116, 1328, 2018), the last good to 8%. The cores are frozen, so their polarisation is left out. The atoms described are any H, any hydroxyl's O, the nearest metal to any H on metal and, where electrons are trapped, the nearby metal or pair of metals whose spheres gain most s electrons in r²SCAN. Beside an H, those must also match the metals that hold the electrons in our DFT code. If that leaves no O or no metal, the most changed one is added, which is that within 4 Å whose 1s level the defect moves most, up or down. In, Ga and Zn count as bonded to O within 2.65, 2.35 and 2.5 Å, and to H within 2.45, 2.2 and 2.25, and H to O within 1.3.", "film's_making": "The film is modelled by 8 cubic, periodic and stoichiometric cells of 174 atoms, with no surface and no hydrogen of their own. A learned potential cooled each from a melt, at 10 K/ps from 1,900 to 700 K, at no pressure. r²SCAN relaxed the cells to zero pressure, though a cube keeps a shear stress of about 1 GPa, and aged them: it put a vacancy (neutral, and +2) or a proton at each O, or a hydride beside each metal atom, relaxed, undid that and relaxed again, and kept any form that was over 0.04 eV lower with no O–O or metal–metal bond. A wider search can still find lower ones. A sputtered or ALD film isn't made so, and its structure may differ.", "known_errors": "Against PySCF's r²SCAN with all electrons in 11 small molecules, the gradients at In, Ga and Zn were on average 10 to 12% too small with the usual potentials, and 2 to 4% with semicore ones, which free the next s and p shells. With either they were about 4% too small at O, and 3% too large at H. In four cells of amorphous InGaZnO₄, semicore potentials raised In's by 10%, Ga's by 9% and Zn's by 4%. No value here is corrected for that. In five defects' cells with the usual potentials, a cutoff of 600 eV or four k-points moved an element's in r²SCAN by under 1% on average. No larger cell was tried, and no second code has repeated a film.", "lab_check": "Against seven measured couplings of Zn, Ga and O in crystalline oxides and hydroxides, r²SCAN's median miss was 20%, which misses our bar of 15%, LAK's 20% and HSE06's 18%. r²SCAN's were 20 to 26% too small at three Ga, 43% at the one Zn, and up to 17% too large at three O. With semicore potentials, which we tried afterwards, its median miss was 18%. We found none at In or H, or in a film.", "series": "Quadrupole couplings: added H atoms in amorphous In–Ga–Zn oxide (In:Ga:Zn = 3:2:1)", "cell": {"name": "cell 3, site 129", "atoms_with_no_defect": "In36 Ga24 Zn12 O102", "side_Å": 12.99, "film's_density_g/cm³": 6.15}, "charge": "−1", "hydrogen_is": "H on metal", "atoms_within_4_Å_of_the_defect_or_described_below,_by_their_numbers_in_this_cell,_xyz_in_Å": "H 174: 0.00 0.00 0.00; Ga 56: 1.30 0.64 0.65; In 23: 0.50 -1.90 -1.12; O 88: -1.07 -2.07 0.30; O 131: 1.04 -0.17 -2.23; O 90: 0.96 0.06 2.45; O 129: 0.79 2.37 0.94; Zn 60: -1.29 2.34 0.36; In 6: 0.01 -1.80 2.11; O 166: 2.90 0.16 -0.15; O 153: -0.48 2.53 -1.43; O 150: 1.57 -2.39 0.76; O 125: -2.90 1.33 0.60; In 28: -0.12 1.26 -3.10; O 109: -1.72 -0.79 2.86; Zn 61: -3.17 -0.21 1.68; Zn 68: 1.36 3.46 -0.56; Ga 47: -0.15 0.96 3.72; In 16: 3.09 -0.47 -2.30; Ga 40: -2.60 -2.92 0.60", "about_this_form": ["This form came from a search for H on metal, which usually isn't the lowest at this charge: in r²SCAN a hydroxyl beside a metal–metal bond is often lower."], "nuclei": [{"nucleus": "²H of atom 174", "is": "an H on metal", "neighbours_(and_how_many_O_each_metal_has)": "Ga at 1.59 Å (3 O), In at 2.26 Å (6 O); nearest O at 2.35 and 2.47 Å", "C_Q_MHz": {"r²SCAN": 0.063, "LAK": 0.066, "HSE06": 0.064}, "η": {"r²SCAN": 0.22, "LAK": 0.23, "HSE06": 0.24}}, {"nucleus": "¹⁷O of atom 88", "is": "the most changed O within 4 Å", "neighbours_(and_how_many_O_each_metal_has)": "Ga at 1.78 Å (4 O), In at 2.12 Å (5 O), In at 2.12 Å (6 O)", "from_the_defect_Å": 2.34, "in_the_perfect_film": "Ga at 1.81 Å (4 O), In at 2.12 Å (6 O), In at 2.13 Å (5 O)", "moved_from_there_Å": 0.19, "in_the_perfect_film_in_r²SCAN": {"C_Q_MHz": 4.93, "η": 0.69}, "C_Q_MHz": {"r²SCAN": 5.4, "LAK": 5.06, "HSE06": 5.62}, "η": {"r²SCAN": 0.46, "LAK": 0.45, "HSE06": 0.46}}, {"nucleus": "⁷¹Ga of atom 56", "is": "the nearest metal to an H on metal", "neighbours": "O at 1.83, 1.85 and 1.91 Å; H at 1.59 Å; nearest metal Zn at 3.08 Å", "from_the_defect_Å": 1.59, "in_the_perfect_film": "O at 1.81, 1.83, 1.87 and 1.99 Å; nearest metal In at 3.04 Å", "moved_from_there_Å": 0.83, "in_the_perfect_film_in_r²SCAN": {"C_Q_MHz": -28.8, "η": 0.58}, "C_Q_MHz": {"r²SCAN": 19.5, "LAK": 19.5, "HSE06": 20.0}, "η": {"r²SCAN": 0.25, "LAK": 0.23, "HSE06": 0.27}}], "other_atoms_within_4_Å": {"columns": "the atom (and its neighbours), its distance from the defect in Å, C_Q in MHz in the perfect film in r²SCAN, the same here in r²SCAN, LAK and HSE06, and η here in r²SCAN", "rows": ["In 23 (6 O and 1 H, was 6 O) 2.26 -170 -198 -196 -207 0.15", "O 131 (In3) 2.47 5.72 6.17 5.84 6.38 0.38", "O 90 (In2Ga2, was InGa2) 2.63 -4.78 -3.47 -3.39 -3.50 0.67", "O 129 (InGaZn2) 2.67 -2.65 -1.67 -1.67 -1.71 0.61", "Zn 60 (4 O) 2.70 24.6 25.9 26.5 26.3 0.49", "In 6 (5 O) 2.78 148 186 185 197 0.32", "O 166 (In2Ga) 2.91 5.04 4.73 4.47 4.87 0.94", "O 153 (In2Zn2) 2.94 2.96 2.89 -2.71 3.10 1.00", "O 150 (In4) 2.96 -1.58 -1.44 -1.30 -1.55 0.39", "O 125 (InZn2) 3.25 6.31 6.31 5.93 6.49 0.33", "In 28 (5 O) 3.35 247 248 244 261 0.60", "O 109 (In2Zn, was In2GaZn) 3.43 2.55 3.51 3.37 3.64 0.32", "Zn 61 (4 O) 3.59 27.1 27.5 28.1 28.2 0.83", "Zn 68 (4 O) 3.76 44.4 46.0 46.7 46.2 0.57", "Ga 47 (4 O, was 5 O) 3.85 12.1 15.8 15.9 16.4 0.58", "In 16 (6 O) 3.88 -249 -294 -292 -309 0.48", "Ga 40 (4 O) 3.96 -12.3 -13.7 -13.8 -14.2 0.43"]}, "run_times": ["r²SCAN ground state, with core levels and field gradients, in VASP, 2 runs (174 to 175 atoms): 427 to 928 s each on 16 vCPUs (AMD EPYC).", "LAK ground state, with core levels and field gradients, in VASP (175 atoms): 883 s on 16 vCPUs (AMD EPYC).", "HSE06 ground state, with core levels and field gradients, in VASP (175 atoms): 2,762 s on 16 vCPUs (AMD EPYC)."]}